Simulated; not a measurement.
{"formula": "CuSbTe", "space_group": "Pnma", "property": "relaxed structure and formation energy", "method": {"name": "r²SCAN+rVV10", "program": "dft", "known_error": "On compounds with a large volume per atom in our tests, it missed measured formation enthalpies by 0.06 eV per atom and volumes by 1.7% on average. Its competing phases and elements may have used any of our builds. Put on one zero, their energies agreed within 0.13 meV per atom in nine of ten, but about one magnetic run in fifty ended in another state."}, "notes": ["A learned potential took the relaxation's first steps, and DFT finished it. No distortion of lower symmetry was looked for, except any that an order of spins or orbitals brings, so the crystal may be unstable against one.", "The values with spin–orbit coupling rest on a further run, with no atom moved. All the others leave it out.", "The hull is built from a list of measured and predicted phases of these elements, in the same method. Most of those were relaxed by a learned potential and then loosely by DFT, which in a few left the potential's cell as it was.", "In our tests the cohesive energies of 22 transition metals missed by 0.4 eV per atom on average, and a compound carries its elements' errors in proportion.", "The formation energy is relative to fcc Cu, rhombohedral Sb and trigonal Te.", "Our list of phases has no other structure of this formula, so none was compared.", "r²SCAN+rVV10 puts Cu's and Ag's filled d levels too high, so such a compound's gap is typically 0.6 to 1.1 eV too narrow, and can close."], "caution": "Some of these results are doubtful; see the notes after them.", "values": {"formation_energy_eV_per_atom": -0.052, "energy_above_hull_meV_per_atom": 20, "cohesive_energy_eV_per_atom": 3.2, "band_gap_eV": 0.0, "states_at_fermi_level_per_eV_per_atom": 0.03, "unenhanced_sommerfeld_coefficient_mJ_per_K2_per_mol_of_atoms": 0.08, "density_g_per_cm3": 6.2, "volume_Å3_per_atom": 27.95, "magnetic_order": "none", "formation_energy_with_spin_orbit_eV_per_atom": -0.048, "band_gap_with_spin_orbit_eV": 0.0, "states_at_fermi_level_with_spin_orbit_per_eV_per_atom": 0.04, "dimensions_of_bonding": 3, "is_polar": false, "nearest_neighbours_Å": {"Cu–Sb": 2.54, "Cu–Te": 2.55}, "neighbours": {"Cu": "1 Sb at 2.54 Å and 3 Te at 2.55 Å [CuSbTe₃ tetrahedron, angles 101 to 115°]", "Sb": "1 Cu at 2.54 Å, 1 Te at 2.83 Å and 2 Sb at 2.88 Å [1 more Te at 3.92 Å]", "Te": "3 Cu at 2.55 Å and 1 Sb at 2.83 Å [TeCu₃Sb tetrahedron, angles 105 to 115°]"}, "lowest_mixture_of_other_formulas": [{"formula": "Sb8Te9", "space_group": "R-3m", "share_of_atoms": 0.63, "formation_energy_eV_per_atom": -0.115}, {"formula": "Cu", "share_of_atoms": 0.333}, {"formula": "Sb", "share_of_atoms": 0.037}], "energy_above_that_mixture_meV_per_atom": 20}, "structure": {"cell": {"a": 12.854, "b": 4.302, "c": 6.067}, "sites": [["Cu", "4c", 0.1763, 0.25, 0.0892], ["Sb", "4c", 0.0218, 0.25, 0.3492], ["Te", "4c", 0.3265, 0.25, 0.365]], "relaxed_in": "r²SCAN+rVV10", "before_relaxation": {"source": "a guess, made by putting other elements into another crystal's structure, and relaxing or resizing it with learned potentials", "space_group": "Pnma", "cell": {"a": 12.957, "b": 4.356, "c": 6.028}, "sites": [["Cu", "4c", 0.1787, 0.25, 0.091], ["Sb", "4c", 0.0227, 0.25, 0.35], ["Te", "4c", 0.3282, 0.25, 0.3683]]}}, "notes_on_the_results": {"notes": ["The states at the Fermi level are averaged over about 0.1 eV. Its bands overlap so little that this average may be what gives it most of them, so they and the Sommerfeld coefficient are only rough.", "Through its 3 Te, Cu shares corners with 6 Cu (Cu–Te–Cu 110 to 115°). That count leaves out Sb.", "The relaxed crystal is itself among the listed phases, one built by analogy with a form of CuAsTe.", "No lower state came from starting with parallel spins.", "It has no gap, as the valence and conduction bands overlap, by at least 0.12 eV.", "With spin–orbit coupling it has no gap, as the valence and conduction bands overlap by at least 0.19 eV. Without it there is none, as they overlap by at least 0.12 eV. The two overlaps come from different k-points, so a change in them needn't all be the coupling's."]}, "run_times": {"relaxation_and_ground_state": ["The learned potential PET-MAD, first guess at the structure, which DFT may not use (12 atoms): 9 s on 4 vCPUs (Intel Xeon).", "r²SCAN+rVV10 single point, 2 runs (12 atoms): 15 s (96 k-points, light settings) and 26 s (24 k-points, spin-polarised) on 4 vCPUs (AMD EPYC).", "r²SCAN+rVV10 single point, 3 runs (12 atoms): from 9 s (96 k-points, spin-polarised, light settings) to 15 s (270 k-points) on 16 vCPUs (AMD EPYC), summing to 35 s.", "r²SCAN+rVV10 relaxation (12 atoms, 120 k-points, 6 steps): 18 s on 16 vCPUs (AMD EPYC).", "r²SCAN+rVV10 single point with band energies, 4 runs (12 atoms, 140 k-points): from 8 s (bands at 11 k-points) to 27 s (bands at 423 k-points) on 16 vCPUs (AMD EPYC), summing to 69 s.", "r²SCAN+rVV10 single point with density of states (12 atoms, 64 k-points, 512-point k-mesh for the density of states): 22 s on 16 vCPUs (AMD EPYC).", "r²SCAN+rVV10+SOC single point with density of states (12 atoms, 64 k-points, 512-point k-mesh for the density of states): 40 s on 16 vCPUs (AMD EPYC).", "r²SCAN+rVV10+SOC single point with band energies (12 atoms, 64 k-points, bands at 12 k-points): 22 s on 16 vCPUs (AMD EPYC).", "Together these used 58 vCPU-minutes."]}}